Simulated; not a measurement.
{"formula": "InSbBr6", "space_group": "C2", "property": "spin–orbit splittings at the band edges", "method": {"name": "r²SCAN with spin–orbit coupling", "program": "our DFT code", "known_error": "In our tests on 11 semiconductors with no atom heavier than tellurium, r²SCAN's split-off energies were typically 5% under the measured ones (in Carrier and Wei, arXiv:cond-mat/0403409), while its gaps are usually too narrow, and its spin splittings have had only one test against measurement (Sakano et al., arXiv:1205.3005)."}, "notes": ["The bands, and so the gap, were made self-consistent with spin–orbit coupling, with no atom moved.", "Coordinates of k are in the reciprocal axes of the conventional cell.", "The remaining notes are on the crystal's structure and ground state.", "The gap of a halide in r²SCAN+rVV10 is typically 25 to 35% too narrow, by our tests.", "With spin–orbit coupling a gap in r²SCAN+rVV10 is usually too narrow, so it needn't be nearer the real one than the gap without."], "structure": {"cell": {"a": 6.868, "b": 11.909, "c": 6.716, "beta": 109.62}, "sites": [["In", "2a", 0, 0, 0], ["Sb", "2a", 0, 0.3327, 0], ["Br", "4c", 0.2368, 0.1589, 0.2539], ["Br", "4c", 0.2383, 0.9985, 0.7534], ["Br", "4c", 0.2428, 0.8415, 0.2498]], "relaxed_in": "r²SCAN+rVV10", "starting_structure": "a calculated one from the Open Quantum Materials Database"}, "values": {"r²SCAN_gap_without_the_coupling_eV": 2.42, "r²SCAN_gap_with_the_coupling_eV": 2.31, "valence_top_at": "near k = (0.24, 0, 0.24)", "conduction_bottom_at": "near k = (0.61, 0, −0.53)", "valence_spin_splitting_meV": 36, "conduction_spin_splitting_meV": 110}, "ground_state": {"method": "r²SCAN+rVV10", "program": "our DFT code", "energy_above_hull_meV_per_atom": 15, "magnetic_order": "none"}, "repeats": [{"of": "a study of the band edges with spin–orbit coupling", "report": ["VASP calculated the crystal again in r²SCAN with spin–orbit coupling, self-consistently and with no atom moved. VASP's levels were taken at the k-points of our DFT code's edges. The bands without the coupling are our DFT code's, and so is the finding of which levels have opposed spins.", "Band gap with the coupling: 2.30 eV, indirect, from a point near k = (0.24, 0, 0.24) to a point near k = (0.61, 0, −0.53). Here k is in the reciprocal axes of the conventional cell.", "Without the coupling, neither edge is a threefold level that lies clear of the other bands, so no split-off energy is given.", "Spins at the valence edge: the band's two branches lie 36 meV apart. The edge is a valley away from the k-points at which time reversal makes them meet, so it has no linear coefficient.", "Spins at the conduction edge: the band's two branches lie 108 meV apart. The edge is a valley away from the k-points at which time reversal makes them meet, so it has no linear coefficient."]}], "notes_on_the_results": {"notes": ["Without the coupling, neither edge is a threefold level that lies clear of the other bands, so no split-off energy is given.", "Spins at the valence edge: the band's two branches lie 36 meV apart, with their spins roughly along [3 0 −1]. The edge is a valley away from the k-points at which time reversal makes them meet, so it has no linear coefficient. Of such points the band comes nearest to the edge at the zone-boundary point k = (0, 0, 0.5), 68 meV lower, near which its branches part by 2αk, with α of 0.12 eV Å roughly across [1 0 2] and 0.07 along it.", "Spins at the conduction edge: the band's two branches lie 110 meV apart, with their spins roughly along [1 0 2]. The edge is a valley away from the k-points at which time reversal makes them meet, so it has no linear coefficient. Of such points the band comes nearest to the edge at Γ, 145 meV higher, near which its branches part by 2αk, with α of 0.19 eV Å roughly along [1 0 3], 0.07 along [0 1 0], and next to nothing at right angles to both."]}, "run_times": {"this_property": ["Our DFT code, r²SCAN single point, 2 runs (8 atoms): 13 s (36 k-points) and 32 s (180 k-points) on 4 vCPUs (Intel Xeon).", "Our DFT code, r²SCAN single point with band energies, 3 runs (8 atoms, 36 k-points): from 17 s (bands at 17 k-points) to 32 s (bands at 70 k-points) on 4 vCPUs (Intel Xeon), summing to 73 s.", "Our DFT code, r²SCAN+SOC single point with band energies (8 atoms, 36 k-points, with a search for the band edges over many further k-points): 42 s on 16 vCPUs (Intel Xeon).", "Together these used 19 vCPU-minutes."]}}